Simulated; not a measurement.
{"formula": "MnHfN2", "space_group": "I4_1/amd", "property": "relaxed structure and formation energy", "method": {"name": "r²SCAN", "program": "dft", "known_error": "On magnetic metals in our tests, it missed measured formation enthalpies by 0.08 eV per atom and volumes by 2% on average. Its competing phases and elements may have used any of our builds. Put on one zero, their energies agreed within 0.13 meV per atom in nine of ten, but about one magnetic run in fifty ended in another state."}, "notes": ["A learned potential took the relaxation's first steps, and DFT finished it. No distortion of lower symmetry was looked for, except any that an order of spins or orbitals brings, so the crystal may be unstable against one.", "The values with spin–orbit coupling rest on a further run, with no atom moved and the spins started along c. All the others leave it out.", "The hull is built from a list of measured and predicted phases of these elements, in the same method. Most of those were relaxed by a learned potential and then loosely by DFT, which in a few left the potential's cell as it was.", "In our tests the cohesive energies of 22 transition metals missed by 0.4 eV per atom on average, and a compound carries its elements' errors in proportion.", "The states at the Fermi level are averaged over about 0.1 eV.", "r²SCAN can give a metal moments that are too large, or that the real one lacks, and can choose the wrong order."], "caution": "Some of these results are doubtful; see the notes after them.", "values": {"formation_energy_eV_per_atom": -1.33, "energy_above_hull_meV_per_atom": 6, "cohesive_energy_eV_per_atom": 6.12, "band_gap_eV": 0.0, "states_at_fermi_level_per_eV_per_atom": 0.16, "unenhanced_sommerfeld_coefficient_mJ_per_K2_per_mol_of_atoms": 0.39, "density_g_per_cm3": 9.61, "volume_Å3_per_atom": 11.29, "magnetic_order": "ferromagnetic", "kind_of_order_is_decided_in_this_method": true, "net_moment_μB_per_formula_unit": 4.48, "formation_energy_with_spin_orbit_eV_per_atom": -1.328, "band_gap_with_spin_orbit_eV": 0.0, "states_at_fermi_level_with_spin_orbit_per_eV_per_atom": 0.16, "dimensions_of_bonding": 3, "is_polar": false, "nearest_neighbours_Å": {"Hf–N": 2.19, "Mn–N": 2.19}, "neighbours": {"Mn": "6 N (4 at 2.19 and 2 at 2.48 Å), 8 Hf (4 at 3.10 and 4 at 3.22 Å) and 4 Mn at 3.22 Å [MnN₆ octahedron, uneven bonds, angles 87 to 93°]", "Hf": "6 N (4 at 2.19 and 2 at 2.22 Å), 8 Mn (4 at 3.10 and 4 at 3.22 Å) and 4 Hf at 3.22 Å [HfN₆ octahedron, angles 87 to 93°]", "N": "3 Mn (2 at 2.19 and 1 at 2.48 Å) and 3 Hf (2 at 2.19 and 1 at 2.22 Å)"}, "lowest_mixture_of_other_formulas": [{"formula": "Hf3N4", "space_group": "Pnma", "share_of_atoms": 0.583, "formation_energy_eV_per_atom": -1.873, "structure_is_from": "the Materials Project"}, {"formula": "Mn3N2", "space_group": "I4/mmm", "share_of_atoms": 0.417, "formation_energy_eV_per_atom": -0.585, "structure_is_from": "the Materials Project"}], "energy_above_that_mixture_meV_per_atom": 6}, "structure": {"origin_choice": 2, "cell": {"a": 4.38, "c": 9.415}, "sites": [["Mn", "4a", 0, 0.75, 0.125], ["Hf", "4b", 0, 0.25, 0.375], ["N", "8e", 0, 0.25, 0.1388]], "relaxed_in": "r²SCAN", "before_relaxation": {"source": "a calculated one from the Alexandria database", "space_group": "I4_1/amd", "origin_choice": 2, "cell": {"a": 4.368, "c": 9.29}, "sites": [["Mn", "4a", 0, 0.75, 0.125], ["Hf", "4b", 0, 0.25, 0.375], ["N", "8e", 0, 0.25, 0.1356]]}}, "notes_on_the_results": {"notes": ["Through its 6 N, Mn shares edges with 4 Mn and 8 Hf, and corners with 4 Mn (Mn–N–Mn 173°) and 2 Hf. Through its 6 N, Hf shares edges with 8 Mn and 4 Hf, and corners with 2 Mn and 4 Hf (Hf–N–Hf 173°).", "The formation energy is relative to antiferromagnetic δ-Mn (lower in r²SCAN than its usual form), hcp Hf and N₂ molecules.", "Another structure of this formula, one from the Materials Project in space group Pnma, lies 17 meV per atom above the crystal.", "The gap depends on the magnetic order: on the k-points of the final runs in r²SCAN, an order with opposed spins at +13.7 meV per Mn has a gap of about 0.5 eV, where the given order has none."]}, "run_times": {"relaxation_and_ground_state": ["The learned potential PET-OMat, first guess at the structure, which DFT may not use (8 atoms): 8 s on 4 vCPUs (AMD EPYC).", "r²SCAN single point, 6 runs (8 atoms, spin-polarised): from 6 s (128 k-points) to 24 s (972 k-points) on 4 vCPUs (AMD EPYC), summing to 1.8 min.", "r²SCAN single point, 6 runs (spin-polarised): from 13 s (16 atoms, 300 k-points, light settings) to 57 s (32 atoms, 256 k-points, light settings) on 16 vCPUs (AMD EPYC), summing to 2.2 min.", "r²SCAN relaxation, 5 runs (spin-polarised): from 12 s (8 atoms, 432 k-points, 7 steps) to 23 s (16 atoms, 240 k-points, 7 steps) on 16 vCPUs (AMD EPYC), summing to 79 s.", "r²SCAN single point with band energies (8 atoms, 1,024 k-points, bands at 210 k-points, spin-polarised): 14 s on 16 vCPUs (AMD EPYC).", "r²SCAN single point with density of states (8 atoms, 243 k-points, 1,944-point k-mesh for the density of states, spin-polarised): 10 s on 16 vCPUs (AMD EPYC).", "r²SCAN+SOC single point with density of states (8 atoms, 243 k-points, 1,944-point k-mesh for the density of states): 19 s on 16 vCPUs (AMD EPYC).", "Together these used 76 vCPU-minutes."]}}